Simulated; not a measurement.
{"formula": "TlMgSbCl6", "space_group": "P312", "property": "band gap", "method": {"name": "HSE06, without phonons or spin–orbit coupling, but for the values that name the coupling", "program": "dft", "known_error": "In our tests on ten halides of Tl or Pb, HSE06 without spin–orbit coupling missed the measured gap by 0.3 eV on average, either way."}, "notes": ["HSE06's band edges were sought on its k-mesh, at points where the ground state's bands lie at or near their edges, and where its own levels pointed to a narrower gap. So a place that symmetry doesn't fix is usually taken from those bands, and is only rough.", "The change that spin–orbit coupling makes to the gap is from HSE06 made self-consistent with it.", "In our tests on five halides of Tl or Pb, HSE06's gap with the coupling was 0.4 to 1.0 eV narrower than the measured one.", "Coordinates of k are in the reciprocal axes of the conventional cell."], "structure": {"cell": {"a": 6.724, "c": 6.774}, "sites": [["Tl", "1a", 0, 0, 0], ["Mg", "1d", "1/3", "2/3", 0.5], ["Sb", "1f", "2/3", "1/3", 0.5], ["Cl", "6l", 0.0172, 0.3813, 0.7179]], "relaxed_in": "r²SCAN+rVV10", "starting_structure": "a calculated one from the Alexandria database"}, "values": {"band_gap_eV": 3.85, "gap_type": "indirect", "valence_top_at": "Γ", "conduction_bottom_at": "near k = (0.33, 0.33, 0.11)", "least_direct_gap_eV": 3.92, "least_direct_gap_at": "Γ", "band_gap_with_spin_orbit_eV": 3.59, "least_direct_gap_with_spin_orbit_eV": 3.79}, "ground_state": {"method": "r²SCAN+rVV10", "program": "dft", "energy_above_hull_meV_per_atom": 50, "band_gap_eV": 3.34, "band_gap_with_spin_orbit_eV": 3.09, "magnetic_order": "none"}, "run_times": {"this_property": ["HSE06 single point with band energies, 2 runs (9 atoms, 3×3×3 k-mesh): 8 s (bands at 1 k-point) and 33 s (bands at 6 k-points) on 16 vCPUs (Intel Xeon).", "HSE06+SOC single point with band energies (9 atoms, 3×3×3 k-mesh, bands at 1 k-point): 55 s on 16 vCPUs (AMD EPYC).", "Together these used 26 vCPU-minutes."]}}